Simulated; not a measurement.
{"material": "amorphous SiO₂/largely crystalline HfO₂ with an oxide layer of 75% Ti and 25% In", "family": "dipole layers between amorphous silica and largely crystalline hafnia", "design": {"dopant": "In", "codopant": "Ti", "share": 75}, "added_cations_1e14_per_cm2": {"In": 1.81, "Ti": 5.44}, "method": "Learned potentials made this structure. NEP89 quenched the two films, and PET-MAD relaxed them, and then, with every mass set to 25 u, melted the middle of the stack at 5000 K, held it at 3200 K for 4.5 ps, cooled it to 1400 K in 9 ps and then to 100 K, and relaxed it. r²SCAN at 500 eV (PAW, Γ point, dipole correction) then relaxed it for up to 12 steps, towards 0.12 eV/Å. Atoms tagged 0 stayed where the potentials put them, and those tagged 2 moved as one body. The undoped stacks' and crystalline oxides' values were calculated beforehand in the DFT code, with the same PAW files. A threshold shift is the vacuum step of a blank, which is the same stack with a layer of HfO₂, less this stack's.", "check_against_measurements": "This method missed its check: for six elements, differences between mean shifts were 0.32 V off, where 0.25 was allowed and predicting no change gives 0.44. That supports a large change's direction, and not its size. The other quantities are unchecked. No measured shift was compared for In. Measured with Ti alone, in other stacks: about +0.25 V for 1 nm of its oxide (Maeng et al., Applied Physics Letters 96, 082905, 2010).", "limits": "There is no silicon channel, gate metal or fixed charge, and the layer was put at the interface by hand. The potentials have no explicit long-range electrostatics. PET-MAD's energies favour large dipoles more than r²SCAN's do, so it probably exaggerates differences between layers. The slab's free faces can set its gap. The melt's height is fixed by an assumed volume for each oxide, which the added thickness mostly repeats.", "note": "This is one small glass. Its step scatters from glass to glass by 0.6 to 1.2 V, depending on the layer, so only the mean of many is a prediction. A state's shares are as the DFT code divides it among the atoms, and another division would give other shares.", "zero_of_the_shifts": "The blank only adds HfO₂ to HfO₂, which should shift nothing, yet its vacuum step lies 0.26 ± 0.05 V from that of the stack with no layer, for an unknown cause. So the zero of these shifts is unsure by about that much, and those from the blank were mostly more negative than the measured ones. This layer's mean shift is negative from the blank and positive from the stack with no layer, so the calculation doesn't show which way it moves a threshold.", "threshold_shift_of_all_cells_V": {"mean": -0.133, "standard_error": 0.06, "cells": 127, "mean_from_the_stack_with_no_layer": 0.128}, "r2SCAN": {"vacuum_step_hafnia_less_silica_eV": -1.793, "slab_gap_eV": 3.272, "highest_filled_state_shares": {"Si": 0.03, "O": 0.95, "Hf": 0.01, "In": 0.0, "Ti": 0.01}, "lowest_empty_state_shares": {"Si": 0.0, "O": 0.19, "Hf": 0.04, "In": 0.0, "Ti": 0.77}, "threshold_shift_V": 0.267, "largest_force_left_eV_per_angstrom": 0.113, "dopants": {"In": {"effective_coordination_number": 4.49, "oxygen_bond_angstrom": 2.109, "share_of_its_oxygens_on_Si": 0.22, "share_of_its_oxygens_on_Hf": 0.67}, "Ti": {"effective_coordination_number": 4.39, "oxygen_bond_angstrom": 1.871, "share_of_its_oxygens_on_Si": 0.37, "share_of_its_oxygens_on_Hf": 0.52}}, "Si_O_Si_bridges": 41, "oxygens_on_one_Si": 14, "O_O_bonds": 0}, "structure_from_the_learned_potentials": {"cell_angstrom": [10.5, 10.5, 29.0], "elements": "Si Si O O Si O Si O Si Si O O O O O O Si O O Si O O Si O O O O O Si O O O O Si O O Si Si O O Si O Si Si O O Si Si O O O O O O Si O O O O O O O Si O O Si O Si Si O O Si O O O Hf Hf O Hf Hf O Hf Hf O O O O O O Hf O O O O O O O O O Hf Hf O O O Hf Hf O O O Hf O O O O Hf O Hf O O Hf Hf O Hf Hf Hf Hf O O O O O Hf O Hf O O O O O Hf O O O Hf In O O O Ti O O O In Ti O O O Ti O Ti O O O Ti O Ti O", "tags": "10101111000111100010000110110000000110011110001110101001110001100001000111221222111212212211122122212112111212222121112212112121112222112121112211111111111111111111111", "positions_angstrom": [[0.187, 3.604, 12.075], [3.743, 7.962, 6.186], [6.007, 7.011, 10.425], [6.683, 7.696, 8.081], [9.946, 6.38, 12.044], [1.284, 7.914, 9.464], [4.26, 8.849, 13.798], [2.715, 5.625, 9.255], [7.82, 4.75, 7.239], [2.595, 2.684, 7.516], [5.491, 1.182, 6.352], [2.837, 9.12, 16.802], [4.685, 3.292, 15.178], [6.676, 2.727, 11.218], [6.065, 9.689, 10.307], [7.615, 5.301, 8.758], [2.109, 6.927, 8.496], [10.08, 1.79, 8.352], [6.103, 5.066, 13.695], [6.416, 6.373, 8.966], [4.412, 10.348, 8.314], [3.906, 3.559, 7.835], [4.159, 0.345, 6.778], [8.014, 7.28, 18.033], [2.684, 8.375, 13.993], [9.396, 4.462, 7.076], [4.528, 4.031, 10.304], [4.505, 1.333, 10.631], [6.806, 7.455, 6.469], [1.114, 6.364, 7.364], [6.284, 1.548, 8.849], [2.072, 2.208, 8.952], [2.573, 7.153, 5.334], [4.028, 4.717, 8.956], [5.128, 5.672, 8.303], [0.3, 3.321, 10.481], [10.16, 7.991, 9.596], [6.64, 1.864, 7.283], [7.368, 5.939, 6.214], [4.394, 10.232, 14.659], [10.051, 10.476, 11.447], [0.18, 7.646, 12.774], [5.911, 8.409, 11.328], [9.496, 8.738, 6.541], [3.752, 9.564, 5.886], [1.523, 3.654, 6.842], [5.045, 2.776, 11.172], [0.612, 2.039, 9.566], [1.786, 0.654, 14.939], [0.493, 5.216, 5.146], [6.958, 8.148, 12.527], [6.892, 3.44, 7.006], [4.555, 3.087, 12.669], [9.544, 8.254, 8.102], [1.056, 6.641, 5.772], [9.724, 6.668, 10.435], [9.71, 9.17, 10.602], [0.454, 10.372, 12.886], [3.296, 7.754, 7.75], [2.926, 1.389, 6.625], [8.011, 1.134, 6.886], [0.606, 0.776, 10.545], [0.691, 1.264, 13.945], [10.473, 7.84, 5.589], [5.292, 7.533, 5.854], [9.605, 1.288, 6.858], [10.063, 10.273, 6.476], [5.319, 0.422, 9.55], [0.107, 3.94, 6.138], [7.954, 8.522, 5.999], [10.096, 2.412, 5.75], [5.566, 3.538, 13.87], [3.167, 2.293, 20.017], [10.234, 6.012, 16.534], [1.86, 4.025, 22.037], [8.58, 0.524, 23.419], [3.985, 4.223, 16.716], [4.579, 7.53, 21.843], [3.333, 0.526, 23.428], [5.994, 2.275, 22.318], [5.637, 9.336, 20.168], [1.575, 9.259, 18.541], [3.426, 0.49, 16.277], [9.831, 4.028, 21.833], [0.536, 2.214, 20.102], [9.83, 0.527, 21.836], [4.629, 2.279, 23.795], [8.355, 9.126, 19.832], [4.579, 0.53, 21.841], [0.747, 5.776, 22.318], [0.451, 5.813, 20.023], [8.324, 5.784, 20.067], [8.514, 2.41, 19.835], [9.828, 7.527, 21.834], [1.86, 7.528, 22.038], [0.489, 3.894, 18.17], [9.878, 2.278, 23.793], [7.438, 9.277, 23.842], [7.437, 5.772, 23.848], [6.93, 9.267, 18.3], [5.994, 9.276, 22.32], [5.517, 3.621, 18.116], [5.422, 5.721, 16.795], [2.187, 2.276, 23.854], [9.449, 7.442, 19.771], [9.375, 0.5, 19.755], [2.914, 4.395, 18.666], [2.188, 9.277, 23.853], [0.402, 9.306, 20.239], [3.332, 7.526, 23.43], [7.109, 0.526, 22.027], [4.579, 4.033, 21.843], [1.859, 0.526, 22.04], [2.847, 2.496, 16.914], [0.746, 2.276, 22.322], [5.706, 2.187, 20.171], [6.759, 5.717, 18.322], [5.422, 5.778, 19.984], [9.878, 9.272, 23.793], [8.583, 7.522, 23.42], [9.556, 4.111, 19.667], [7.436, 2.274, 23.842], [4.255, 0.529, 19.646], [4.27, 7.732, 19.775], [0.746, 9.275, 22.322], [1.248, 5.853, 17.904], [7.11, 4.026, 22.028], [2.624, 7.246, 18.731], [9.143, 3.433, 12.493], [2.415, 0.653, 18.365], [7.106, 7.524, 22.035], [3.332, 4.026, 23.429], [9.878, 5.773, 23.79], [8.582, 4.023, 23.418], [0.147, 7.773, 18.125], [7.962, 6.965, 15.21], [4.629, 5.777, 23.805], [5.135, 7.7, 14.575], [2.186, 5.777, 23.849], [4.472, 3.813, 19.835], [8.038, 4.205, 18.184], [7.708, 2.042, 16.76], [4.631, 9.278, 23.799], [5.992, 5.774, 22.326], [4.107, 7.41, 16.365], [9.751, 1.456, 14.611], [3.102, 9.372, 19.978], [2.692, 5.778, 16.394], [0.933, 8.761, 13.941], [7.529, 0.599, 18.788], [8.539, 6.062, 12.735], [10.437, 8.67, 15.41], [9.105, 0.575, 16.31], [7.864, 2.22, 12.478], [0.52, 5.163, 12.268], [1.047, 2.532, 12.978], [6.801, 2.46, 13.902], [1.846, 2.561, 18.666], [5.02, 0.289, 17.783], [7.081, 6.652, 13.671], [8.691, 0.68, 11.885], [10.356, 0.224, 18.015], [8.07, 9.352, 16.654], [9.242, 7.498, 16.376], [5.371, 7.876, 18.094], [7.153, 2.437, 18.342], [4.54, 8.771, 12.181]]}, "structure_after_r2SCAN": {"cell_angstrom": [10.5, 10.5, 29.0], "elements": "Si Si O O Si O Si O Si Si O O O O O O Si O O Si O O Si O O O O O Si O O O O Si O O Si Si O O Si O Si Si O O Si Si O O O O O O Si O O O O O O O Si O O Si O Si Si O O Si O O O Hf Hf O Hf Hf O Hf Hf O O O O O O Hf O O O O O O O O O Hf Hf O O O Hf Hf O O O Hf O O O O Hf O Hf O O Hf Hf O Hf Hf Hf Hf O O O O O Hf O Hf O O O O O Hf O O O Hf In O O O Ti O O O In Ti O O O Ti O Ti O O O Ti O Ti O", "tags": "10101111000111100010000110110000000110011110001110101001110001100001000111221222111212212211122122212112111212222121112212112121112222112121112211111111111111111111111", "positions_angstrom": [[0.114, 3.543, 12.08], [3.743, 7.962, 6.186], [5.998, 7.002, 10.424], [6.683, 7.696, 8.081], [9.866, 6.3, 11.973], [1.278, 7.908, 9.466], [4.152, 8.776, 13.708], [2.716, 5.625, 9.253], [7.82, 4.75, 7.239], [2.595, 2.684, 7.516], [5.491, 1.182, 6.352], [2.679, 9.042, 16.703], [4.615, 3.136, 15.154], [6.641, 2.743, 11.202], [6.064, 9.692, 10.304], [7.615, 5.301, 8.758], [2.109, 6.927, 8.496], [10.08, 1.79, 8.352], [6.021, 4.956, 13.668], [6.416, 6.373, 8.966], [4.412, 10.348, 8.314], [3.906, 3.559, 7.835], [4.159, 0.345, 6.778], [7.829, 7.187, 17.894], [2.571, 8.302, 13.893], [9.396, 4.462, 7.076], [4.506, 4.034, 10.311], [4.481, 1.321, 10.601], [6.806, 7.455, 6.469], [1.114, 6.364, 7.364], [6.284, 1.548, 8.849], [2.072, 2.208, 8.952], [2.573, 7.153, 5.334], [4.028, 4.717, 8.956], [5.128, 5.672, 8.303], [0.238, 3.222, 10.502], [10.152, 7.945, 9.575], [6.64, 1.864, 7.283], [7.368, 5.939, 6.214], [4.274, 10.149, 14.586], [10.016, 10.426, 11.365], [0.064, 7.575, 12.721], [5.873, 8.406, 11.304], [9.496, 8.738, 6.541], [3.752, 9.564, 5.886], [1.523, 3.654, 6.842], [5.01, 2.76, 11.152], [0.617, 1.984, 9.56], [1.64, 0.565, 14.895], [0.493, 5.216, 5.146], [6.888, 8.146, 12.53], [6.892, 3.44, 7.006], [4.489, 3.0, 12.649], [9.544, 8.254, 8.102], [1.056, 6.641, 5.772], [9.725, 6.59, 10.362], [9.651, 9.089, 10.593], [0.366, 10.306, 12.824], [3.296, 7.754, 7.75], [2.926, 1.389, 6.625], [8.011, 1.134, 6.886], [0.627, 0.664, 10.47], [0.566, 1.18, 13.89], [10.473, 7.84, 5.589], [5.292, 7.533, 5.854], [9.605, 1.288, 6.858], [10.063, 10.273, 6.476], [5.319, 0.418, 9.54], [0.107, 3.94, 6.138], [7.954, 8.522, 5.999], [10.096, 2.412, 5.75], [5.504, 3.424, 13.851], [2.951, 2.221, 19.892], [10.076, 5.921, 16.386], [1.617, 3.944, 21.906], [8.336, 0.443, 23.288], [3.808, 4.133, 16.594], [4.335, 7.449, 21.712], [3.09, 0.446, 23.297], [5.751, 2.195, 22.187], [5.425, 9.262, 20.041], [1.381, 9.176, 18.409], [3.288, 0.412, 16.19], [9.587, 3.948, 21.702], [0.317, 2.121, 19.973], [9.586, 0.446, 21.705], [4.386, 2.199, 23.664], [8.143, 9.041, 19.698], [4.336, 0.449, 21.71], [0.503, 5.696, 22.187], [0.23, 5.73, 19.891], [8.105, 5.701, 19.933], [8.297, 2.333, 19.71], [9.585, 7.447, 21.702], [1.616, 7.448, 21.907], [0.289, 3.805, 18.045], [9.634, 2.198, 23.662], [7.194, 9.196, 23.711], [7.193, 5.691, 23.716], [6.735, 9.199, 18.164], [5.751, 9.196, 22.189], [5.316, 3.534, 17.998], [5.224, 5.638, 16.68], [1.943, 2.196, 23.723], [9.239, 7.359, 19.638], [9.18, 0.418, 19.622], [2.713, 4.33, 18.538], [1.944, 9.196, 23.722], [0.186, 9.225, 20.101], [3.088, 7.446, 23.299], [6.865, 0.445, 21.896], [4.336, 3.953, 21.712], [1.616, 0.446, 21.909], [2.664, 2.416, 16.819], [0.503, 2.195, 22.191], [5.481, 2.108, 20.054], [6.57, 5.634, 18.196], [5.21, 5.699, 19.856], [9.635, 9.192, 23.662], [8.34, 7.442, 23.288], [9.338, 4.027, 19.534], [7.192, 2.193, 23.71], [4.042, 0.452, 19.54], [4.077, 7.654, 19.639], [0.502, 9.195, 22.19], [1.072, 5.76, 17.772], [6.866, 3.946, 21.897], [2.433, 7.154, 18.606], [9.078, 3.408, 12.524], [2.226, 0.568, 18.249], [6.862, 7.444, 21.904], [3.088, 3.945, 23.298], [9.634, 5.693, 23.659], [8.339, 3.943, 23.286], [-0.045, 7.685, 18.0], [7.82, 6.874, 15.106], [4.385, 5.696, 23.674], [4.997, 7.605, 14.473], [1.942, 5.696, 23.718], [4.261, 3.74, 19.706], [7.84, 4.123, 18.044], [7.518, 1.96, 16.621], [4.387, 9.198, 23.668], [5.748, 5.693, 22.195], [3.918, 7.326, 16.24], [9.602, 1.366, 14.504], [2.896, 9.283, 19.84], [2.506, 5.689, 16.259], [0.817, 8.688, 13.872], [7.356, 0.521, 18.645], [8.423, 5.995, 12.598], [10.305, 8.598, 15.333], [8.918, 0.488, 16.187], [7.818, 2.177, 12.438], [0.45, 5.106, 12.249], [0.971, 2.462, 12.97], [6.748, 2.358, 13.872], [1.641, 2.472, 18.54], [4.852, 0.216, 17.69], [6.975, 6.56, 13.57], [8.674, 0.692, 11.734], [10.168, 0.149, 17.887], [7.889, 9.273, 16.531], [9.098, 7.414, 16.274], [5.181, 7.802, 17.964], [6.96, 2.35, 18.201], [4.459, 8.728, 12.099]]}, "run_times": ["melt and quench of 2 cells with the learned potential PET-MAD, 64 runs (167 atoms): 2,274 to 6,223 s each on 4 vCPUs (AMD EPYC, Intel Xeon).", "r²SCAN relaxation, 128 runs (167 atoms): 106 to 886 s each on 16 vCPUs (AMD EPYC, Intel Xeon).", "HSE06 single point, 4 runs (167 atoms): 436 to 831 s each on 16 vCPUs (AMD EPYC, Intel Xeon)."]}